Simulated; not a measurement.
{"formula": "NaYMgWO6", "space_group": "P2_1", "property": "Bader charges", "method": {"name": "r²SCAN, with Bader's analysis of the density", "program": "our DFT code", "known_error": "In our tests on over 100 crystals, our DFT code's and VASP's mean charges of an element differed by 0.01 e in the median, and by about 0.3 e at most, in perchlorates, where our DFT code's match a calculation with all the electrons."}, "notes": ["Sites are numbered by element in the order of the structure's list, and are given only where an element's atoms differ by 0.05 e or more.", "A Bader charge is not an oxidation state: in a salt it's usually smaller, and in an alloy it also counts how the atoms share the space.", "Our own script averages the atoms' charges, and gives any maximum of the density on a bond between two like atoms of a non-metal or metalloid to those atoms.", "The values leave out spin–orbit coupling.", "The remaining notes are on the crystal's structure and ground state.", "In a wide-gap oxide of Ti, V, Nb, Ta, Mo or W, the gap in r²SCAN is typically 0 to 15% below the measured edge of absorption, by our tests."], "values": {"mean_charges_e": {"Na": 0.89, "Y": 2.25, "Mg": 1.77, "W": 3.12, "O": -1.34}, "charges_of_unlike_sites_e": {"O1": -1.28, "O2": -1.31, "O3": -1.42, "O4": -1.25, "O5": -1.37, "O6": -1.39}, "mean_basin_volumes_Å3": {"Na": 8.0, "Y": 11.9, "Mg": 4.6, "W": 8.6, "O": 13.5}}, "structure": {"cell": {"a": 5.334, "b": 5.499, "c": 7.782, "beta": 90.32}, "sites": [["Na", "2a", 0.2471, 0, 0.0013], ["Y", "2a", 0.2636, 0.0967, 0.5007], ["Mg", "2a", 0.2499, 0.5414, 0.7527], ["W", "2a", 0.2392, 0.5346, 0.2363], ["O", "2a", 0.0529, 0.2153, 0.778], ["O", "2a", 0.075, 0.2346, 0.2172], ["O", "2a", 0.1469, 0.5009, 0.4955], ["O", "2a", 0.3272, 0.5637, 0.0117], ["O", "2a", 0.4418, 0.8129, 0.3132], ["O", "2a", 0.4665, 0.8375, 0.6868]], "relaxed_in": "r²SCAN", "starting_structure": "a calculated one from the Open Quantum Materials Database"}, "ground_state": {"method": "r²SCAN", "program": "our DFT code", "energy_above_hull_meV_per_atom": 0, "magnetic_order": "none"}, "run_times": {"this_property": ["Our DFT code, r²SCAN single point with Bader charges (20 atoms, 180 k-points): 19 s on 16 vCPUs (AMD EPYC)."]}}